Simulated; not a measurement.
{"formula": "Zn4SeS3", "space_group": "R3m", "property": "point defect", "of": {"defect": "Se on S's site", "site": ["S", "3a", 0, 0, 0.0615]}, "method": {"name": "HSE06 supercell at one k-point, with the atoms held where r²SCAN left them after a search in PBEsol, and corrected for its size", "program": "VASP 6.6.1, with our DFT code for the band gap and the permittivities, and pydefect 0.10.1 for the correction", "known_error": "This sort of defect wasn't checked systematically, but donors' levels deeper than 0.1 eV were 0.3 eV from measured ones on average, and anion vacancies' 0.5 eV."}, "notes": ["Charges from +2 to −2 were calculated, in a supercell of 56 atoms whose images lie 10.2 Å apart. There, at one mean-value k-point, away from Γ, VASP relaxed 17 defect structures with PBEsol, and then, with r²SCAN, the best at each charge that the defect held. A relaxation stops, often at its first step in the second functional, once it is predicted to gain under 4 meV more in the first or 8 meV in the second, and that gain is counted. One that runs out of steps may have up to 50 meV left. The size correction (after Kumagai and Oba) uses a static permittivity of 8.8. Of three sites it is on the one that is lowest at a charge of 0, by 0.00 and 0.00 eV in PBEsol. Its other charges were started only there, and on another site its levels may differ.", "VASP then ran HSE06 on one of the defect's structures and on the perfect cell, with the atoms held. Those are the states that were stable in r²SCAN or might become so, and the hybrid hasn't tested any other charge. The valence-band top is the perfect cell's highest level, moved by r²SCAN's step from its k-point to the true top, and the gap of 2.7 eV is HSE06's by our DFT code.", "An electron that might trap itself beside it wasn't sought. Only the nearest neighbours are listed, so longer bonds may be left out.", "The remaining notes are on the crystal's structure and ground state.", "The gap in r²SCAN is typically 20 to 30% too narrow, by our tests."], "caution": "Some of these results are doubtful; see the notes after them.", "values": {"host_band_gap_eV": 2.72, "stable_charges": [0], "transition_levels": []}, "structure": {"cell": {"a": 3.859, "c": 37.837}, "sites": [["Zn", "3a", 0, 0, 0], ["Zn", "3a", 0, 0, 0.2445], ["Zn", "3a", 0, 0, 0.4963], ["Zn", "3a", 0, 0, 0.748], ["Se", "3a", 0, 0, 0.3092], ["S", "3a", 0, 0, 0.0615], ["S", "3a", 0, 0, 0.558], ["S", "3a", 0, 0, 0.8097]], "relaxed_in": "r²SCAN", "starting_structure": "a calculated one from the Alexandria database"}, "ground_state": {"method": "r²SCAN", "program": "our DFT code", "energy_above_hull_meV_per_atom": 10, "magnetic_order": "none"}, "notes_on_the_results": {"notes": ["The defect is neutral at every Fermi level, with no level found in the gap. No positive state was found to be stable in the gap. No negative state was found to be stable in the gap.", "Counting from the valence-band top, the study from r²SCAN's energies, in the same gap, has no level in the gap.", "At a charge of 0, it has 4 Zn at 2.44 Å, where S had 4 Zn at 2.33 to 2.35 Å.", "HSE06 often makes so wide a gap too narrow, by a few tenths of an eV or, in the widest, by over 2 eV, so levels may lie further from one edge or both than is given, and one just inside the true gap may be missed."]}, "run_times": {"this_property": ["Our DFT code, r²SCAN single point (8 atoms, 100 k-points): 6 s on 4 vCPUs (AMD EPYC).", "Our DFT code, HSE06 single point (8 atoms, 100 k-points): 10 min on 16 vCPUs (AMD EPYC).", "Our DFT code, r²SCAN single point with band energies (8 atoms, 128 k-points, bands at 4 k-points): 7 s on 4 vCPUs (Intel Xeon 6975P-C).", "Our DFT code, r²SCAN DFPT Γ-point phonons, permittivity and Born charges with their ground state (8 atoms, 98 k-points, 392-point k-mesh for the density and further k-points of its own for the field's response): 34 s on 16 vCPUs (AMD EPYC).", "pydefect, finite-size charge corrections, 14 runs: 2 to 3 s each on 4 vCPUs (AMD EPYC), summing to 40 s.", "Its runs, timed or not, include those on the perfect crystal, and the semilocal search for the defect's structures."]}}